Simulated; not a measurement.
{"what": "One He atom of 25 eV hits bare W(100), along the normal, as an ion from a plasma would", "aimed_at": "point 12 of an evenly scattered sequence", "series": "Other records change one of the energy, the projectile, the angle, the aim and the surface.", "method": "Born–Oppenheimer dynamics on r²SCAN forces from plane-wave PAW DFT in VASP, at a cutoff of 400 eV, with the PAW files W_sv_GW and He_GW, one k-point off Γ, Gaussian smearing of 0.2 eV and no dipole correction. Our script moved the atoms by velocity Verlet, with a varying time step. The slab was relaxed in r²SCAN, to forces of 0.04 eV/Å, and starts at rest, with no thermal or zero-point motion. The He arrives as a neutral atom with 25 eV far from the surface, and stands for an ion that has been neutralised on its way in. The atoms at the slab's back are on weak springs, with friction and a mass of at least 16 daltons, so that they take up the shock as a deep solid would. Atoms over 3.6 Å to the side of the first contact have a weaker friction, which takes up what would have spread sideways, unless the projectile has touched them or they're off their sites. Spin-polarised states are tried as atoms come loose, but only for H and for those with two or more unpaired electrons when free, and not always for fast ones, which can be taken out from 1 Å beyond a bond's length. If a trial's state is lower, and the atom or group that gains the moment is loose, that gets the difference back as motion, having been pulled back by too high a state. Otherwise the difference is lost. Whatever comes clear of the slab is taken out of the cell, and its energy is corrected for the rest of its way by calculating it and the slab apart. The run ends 60 fs after the last atom had 1 eV or was on its way out, or at a limit of time or steps. It goes on for up to 510 fs after the hardest collision while a halogen, or a projectile heavier than He, is driven in and most of the energy is potential, since it may then rebound. If a bond has changed, an atom other than H is over 2 Å from its place, or the slab has gained or lost an atom, it's then relaxed with its back held, which is a sudden quench.", "surface": "The slab was cut from the bulk crystal, with 7 atomic layers. The lowest 2 are held at the bulk's places. The cell is narrower than the usual one, in which the electrons converged too slowly. That should matter little, since He of this energy hardly moves W. For this impact it was thickened by 1.6 Å of its crystal. The cell is W₆₄, over 80 Å², and 11.1 Å thick. Here only 8 atoms count as its back, and the rest are free. In r²SCAN its top layer relaxed into the c(2×2) zigzag, with its atoms 0.28 Å to either side of their ideal places.", "known_errors": "This is one trajectory, and no yield or mean. The first collision changes smoothly with the aim and the energy, but what leaves and what damage stays can change wholly with a shift of a few tenths of an Å, as a real surface's vibrations would bring. The surface is undamaged, where one under a plasma is soon disordered. The electrons stay in their ground state, so an ion's neutralisation energy and any heating of the electrons are left out. Along the part of its path that lies no more than 1 Å outside the slab, Lindhard and Scharff's formula puts the projectile's loss to them at 1.8 eV (7% of its energy), which is only a rough guide for so slow an atom. The usual cells' sizes and frictions were tested with the learned potential NEP89 and a ZBL repulsion, on 780 impacts of Ar at 25 to 75 eV on 13 surfaces, against cells of about 800 to 1,500 atoms, which for the amorphous ones were wider but no deeper. The projectile's fate was the same in 97%, and the energy that it kept differed by a mean 0.4% of the impact's. Where either cell lost an atom off its top, both lost as many in about 70%. The counts of broken bonds differed by 28% of their mean. In r²SCAN this method passed our check against measured scattering and trapping of noble gases on Pt and W, which doesn't test damage or sputtering. For Xe of 4 to 14 eV on Pt(111), the 89 of 96 trajectories that left at the measured angles lost a mean 47% of their energy, against 53% measured at 800 K (Rettner, Barker and Bethune, Phys. Rev. Lett. 67, 2183 (1991), read off a later replot). Their mean error was 11% of the loss, and 34% of its larger changes, of which 94% had the right sign. That met the mark that we had set beforehand. Of He atoms of 8, 15 and 25 eV on W(100), in a narrower cell of 64 atoms with the c(2×2) reconstruction, 0 of 32, 4 of 32, 9 of 32 weren't reflected, which a thin slab and a short run overstate, against 1%, 6%, 20% measured (van Gorkum and Kornelsen, Radiat. Eff. 52, 25 (1980)). That met the mark that we had set beforehand.", "depths": "Depths count down from the host's top, which is the highest atom of its own elements in the slab at rest, outside any loose molecule, and are negative above that. Bonds are judged by distance.", "first_atoms_near_the_line_of_flight_in_r²SCAN": [{"atom": "W", "depth_Å": 0.0, "off_the_line_by_Å": 1.08, "bonded_to": "9 W", "its_shortest_bond_Å": 2.49, "Bader_charge_e": -0.11}, {"atom": "W", "depth_Å": 1.5, "off_the_line_by_Å": 1.44, "bonded_to": "13 W", "its_shortest_bond_Å": 2.49, "Bader_charge_e": 0.07}, {"atom": "W", "depth_Å": 3.1, "off_the_line_by_Å": 0.83, "bonded_to": "14 W", "its_shortest_bond_Å": 2.72, "Bader_charge_e": 0.02}, {"atom": "W", "depth_Å": 4.66, "off_the_line_by_Å": 1.48, "bonded_to": "14 W", "its_shortest_bond_Å": 2.72, "Bader_charge_e": 0.03}], "outcome_in_r²SCAN": "The He is reflected, and keeps 20.54 eV (82.2% of its energy). Nothing else leaves within 105 fs. No bond is left broken or new.", "the_trajectory_in_r²SCAN": {"fs": 105, "steps": 107, "the_projectile's_greatest_depth_Å": 0.72, "its_closest_approaches_Å": {"W": 1.08}, "what_came_clear": [{"what": "He", "through": "the top", "clear_after_fs": 40, "kinetic_energy_far_away_eV": 20.54, "degrees_from_the_normal": 17, "turned_by_degrees": 163, "cost_of_the_rest_of_its_way_when_taken_out_eV": -0.03}], "greatest_kinetic_energy_of_one_of_the_slab's_atoms_eV": {"W": {"in_the_trajectory": 1.18, "from_a_head-on_collision_of_two_free_atoms": 2.09}}, "where_the_energy_is_at_the_end_eV": {"the_motion_of_all_that_left": 20.54, "the_motion_of_all_that_stayed": 1.52, "potential_energy": 2.67, "taken_up_by_friction": 0.3, "lost_by_the_total's_error": -0.03}, "some_steps": {"columns": ["fs", "the projectile's depth, Å", "its kinetic energy, eV", "its nearest atom, Å", "the slab's kinetic energy, eV", "the potential energy, eV"], "rows": [[0.4, -3.32, 24.97, "W 3.49", 0.0, 0.03], [2.2, -2.67, 24.9, "W 2.88", 0.0, 0.1], [4.1, -2.02, 24.7, "W 2.29", 0.0, 0.29], [6.0, -1.37, 23.86, "W 1.75", 0.0, 1.13], [8.0, -0.73, 18.94, "W 1.33", 0.01, 6.06], [10.2, -0.13, 18.42, "W 1.36", 0.16, 6.4], [12.4, 0.37, 18.27, "W 1.43", 0.24, 6.42], [15.1, 0.72, 8.6, "W 1.13", 0.79, 15.68], [19.1, 0.47, 5.88, "W 1.08", 1.71, 17.62], [20.6, 0.52, 13.46, "W 1.28", 2.27, 9.25], [28.7, -0.03, 11.32, "W 1.23", 3.41, 10.41], [33.5, -1.29, 19.63, "W 2.00", 3.84, 1.61], [39.8, -3.15, 20.51, "W 3.81", 3.35, 1.19], [81.1, null, null, null, 1.14, 3.24]]}}, "the_hardest_collision": {"about": "The step with the greatest force on the projectile, before anything had left. Its potential energy counts from the slab at rest and the projectile far away, and is a single point in each method on r²SCAN's structures. ", "fs": 19.1, "depth_Å": 0.47, "nearest_atom": "W", "distance_Å": 1.08, "r²SCAN_force_eV_per_Å": 66.1, "the_projectile's_kinetic_energy_eV": 5.88, "potential_energy_eV": {"r²SCAN": 17.62, "r²SCAN+rVV10": 17.57, "PBEsol": 17.08, "RPBE": 18.09}, "the_methods'_spread": "1.01 eV, which is 4% of the impact's energy"}, "starting_structure": {"about": "36 atoms at and beneath the first contact, relaxed in r²SCAN. All places are in Cartesian Å, with x and y from the aim, and z from the host's top. The line of flight crosses x = y = 0 at z = 2.00.", "cell": [[0.0, 8.942, 0.0], [-8.942, -4.471, 0.0], [0.0, 0.0, 25.1]], "atoms": ["W 0.24 1.05 0.00", "W -1.97 -1.74 0.00", "W 2.50 -1.74 0.00", "W -1.97 2.73 0.00", "W 0.24 -3.42 0.00", "W 2.50 2.74 0.00", "W -4.24 1.06 0.00", "W 4.71 1.06 0.00", "W 0.25 -1.42 -1.50", "W -1.98 0.74 -1.50", "W 2.49 0.74 -1.50", "W 0.25 3.05 -1.50", "W -1.98 -3.73 -1.50", "W -4.22 -1.42 -1.50", "W 2.49 -3.73 -1.50", "W 4.72 -1.42 -1.50", "W 0.25 0.79 -3.10", "W -1.98 -1.47 -3.10", "W 2.49 -1.47 -3.10", "W -1.98 3.00 -3.10", "W 0.25 -3.68 -3.10", "W 2.49 3.00 -3.10", "W -4.22 0.79 -3.10", "W 4.72 0.79 -3.10", "W 0.26 -1.45 -4.66", "W -1.98 0.78 -4.66", "W 2.49 0.78 -4.66", "W 0.26 3.02 -4.66", "W -1.98 -3.69 -4.66", "W 2.49 -3.69 -4.66", "W -4.22 -1.45 -4.66", "W 4.73 -1.45 -4.66", "W 0.26 0.78 -6.27", "W -1.97 -1.45 -6.27", "W 2.50 -1.45 -6.27", "W -1.97 3.02 -6.27"]}, "run_times": ["r²SCAN relaxation in VASP, 3 runs (64 atoms): 2,251 to 3,655 s each on 32 vCPUs (AMD EPYC).", "single points of a free atom or molecule in VASP, in several spin states (r²SCAN) (1 atoms): 33 s on 16 vCPUs (AMD EPYC).", "a leg of a r²SCAN trajectory in VASP (65 atoms): 6,782 s on 32 vCPUs (AMD EPYC).", "single points in VASP (r²SCAN, r²SCAN+rVV10, PBEsol, RPBE), 2 runs (64 to 65 atoms): 1,292 to 1,710 s each on 32 vCPUs (Intel Xeon).", "single points of a free atom or molecule in VASP, in several spin states (r²SCAN, r²SCAN+rVV10, PBEsol, RPBE) (1 atoms): 79 s on 16 vCPUs (AMD EPYC).", "r²SCAN single point in VASP, with Bader's charges by critic2 (64 atoms): 726 s on 32 vCPUs (Intel Xeon)."]}